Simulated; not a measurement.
{"formula": "MnPF", "space_group": "P-1", "property": "magnetic ground state among collinear orders", "method": {"name": "r²SCAN", "program": "dft", "known_error": "On insulators without a U in our tests, it told rightly whether a magnet has a net moment or is an antiferromagnet in 124 of 135, missed measured ordered moments by 0.4 μB on average, and gave an order to 9 of 22 that really have none. Its competing phases and elements may have used any of our builds. Put on one zero, their energies agreed within 0.13 meV per atom in nine of ten, but about one magnetic run in fifty ended in another state."}, "notes": ["The moments are spins alone, and a site's is that within a sphere whose radius is about 0.4 of its atom's shortest bond."], "caution": "Some of these results are doubtful; see the notes after them.", "values": {"magnetic_order": "antiferromagnetic", "kind_of_order_is_decided_in_this_method": true, "net_moment_μB_per_formula_unit": 0.0, "site_moments_μB": {"Mn": [3.84, -3.84]}, "list_of_orders": [{"order": "the ground state's order (spins opposed in all of the Mn–Mn pairs at 3.39 Å, all at 3.53 Å and none at 4.34 Å)", "energy_meV_per_magnetic_atom": -43}, {"order": "spins opposed in none of the Mn–Mn pairs at 3.39 Å, all at 3.53 Å and none at 4.34 Å", "energy_meV_per_magnetic_atom": -38}, {"order": "spins opposed in all of the Mn–Mn pairs at 3.39 Å, all at 3.53 Å and all at 4.34 Å", "energy_meV_per_magnetic_atom": -29}, {"order": "spins opposed in all of the Mn–Mn pairs at 3.39 Å, none at 3.53 Å and all at 4.34 Å", "energy_meV_per_magnetic_atom": -28}, {"order": "parallel spins", "energy_meV_per_magnetic_atom": 0}]}, "structure": {"cell": {"a": 3.79, "b": 4.452, "c": 6.075, "alpha": 101.01, "beta": 99.12, "gamma": 103.18}, "sites": [["Mn", "2i", 0.1751, 0.4382, 0.257], ["P", "2i", 0.2696, 0.9274, 0.0821], ["F", "2i", 0.2434, 0.3949, 0.6047]], "relaxed_in": "r²SCAN", "starting_structure": "a calculated one from the Alexandria database"}, "ground_state": {"method": "r²SCAN", "program": "dft", "energy_above_hull_meV_per_atom": 202}, "notes_on_the_results": {"notes": ["By their coarse meshes of k-points, the list's energies can be several meV off.", "Spins are opposed in all of the Mn–Mn pairs at 3.39 Å and in all at 3.43 Å. The spins form alternating (001) layers, 2.8 to 3.0 Å apart.", "This is the lowest state found from 16 collinear starts. The list's distances and energies, per Mn, are from rougher runs with fewer k-points, on the structure relaxed from parallel spins. With the two compared states relaxed and with the full k-points, this state lies 64 meV per Mn below parallel spins. The list leaves out further states, from −26 up.", "Without a U, the gap in r²SCAN of a compound with moments on an open d shell can be several times too narrow."]}}